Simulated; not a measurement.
{"formula": "RbMnHP3O10", "space_group": "C2", "property": "orbital make-up of the electronic states", "method": {"name": "r²SCAN+U (U = 1.7 eV on Mn), with Löwdin's projections of the states", "program": "our DFT code", "known_error": "In our tests on eleven compounds of Cr to Ni, VASP's U, which acts on other orbitals than our DFT code's, gave the d states 1 to 9 points more of the valence edge, in one made the lowest empty state another band's, and moved the d states' centre up by up to 0.4 eV and the anion's p down by up to 0.6 in the five where those were compared, while another choice of orbitals often changes a share by 10 to 60% of itself."}, "notes": ["Our DFT code projects the states on free atoms' orbitals, made orthogonal by Löwdin's method, and our own script averages over energy, so counts and shares are approximate.", "A shell's centre is the mean energy of the middle 80% of its filled states, over all its element's atoms, and its marks are the means around their 10% and 90% points. Its count includes its share of the bonds, so a formally empty shell has one too.", "Energies are from the valence-band top, and states are counted down to −12 eV, or −17 for Rb 4p. A shell may have gaps between its marks, so its centre is a mean and needn't be a level. Weight in a distant band can pull a mark far out, and the centre too.", "The U lowers the filled states of the shell that it acts on and raises the empty ones, so these figures depend on its size.", "The shares of the highest filled and the lowest empty state are means over any states that are degenerate with them. Those within 0.3 eV can differ, since a flatter band nearby can outweigh that state.", "The rest of the states lies in shells that aren't named, such as most elements' outer s, or in no orbital, as between the atoms. Most metals' empty p shells aren't projected on, so their neighbours' counts and shares take in part of that weight.", "These states are calculated without spin–orbit coupling, which would split Rb 4p.", "The remaining notes are on the crystal's structure and ground state.", "In our tests on oxides, the gap in r²SCAN with a U missed measured ones by 0.5 eV on average, and was about as often too wide as too narrow.", "r²SCAN+U can choose the wrong magnetic order, or give one to a crystal that really has none."], "caution": "Some of these results are doubtful; see the notes after them.", "values": {"filled_shells": {"Rb 4p": {"electrons_per_atom": 6.0, "centre_eV": -8.82, "lower_mark_eV": -8.9, "upper_mark_eV": -8.7}, "Mn 3d": {"electrons_per_atom": 4.8, "centre_eV": -3.63, "lower_mark_eV": -6.4, "upper_mark_eV": -0.9}, "H 1s": {"electrons_per_atom": 0.4, "centre_eV": -8.1, "lower_mark_eV": -10.0, "upper_mark_eV": -5.7}, "P 3p": {"electrons_per_atom": 1.1, "centre_eV": -6.22, "lower_mark_eV": -10.1, "upper_mark_eV": -2.8}, "O 2p": {"electrons_per_atom": 5.0, "centre_eV": -3.72, "lower_mark_eV": -7.8, "upper_mark_eV": -1.4}}, "shares_within_0.3_eV_of_the_valence_band_top_percent": {"O 2p": 53, "Mn 3d": 41, "P 3p": 1, "the rest": 6}, "shares_within_0.3_eV_of_the_conduction_band_bottom_percent": {"Mn 3d": 62, "O 2p": 25, "P 3p": 2, "the rest": 11}, "shares_of_the_highest_filled_state_percent": {"O 2p": 54, "Mn 3d": 40, "P 3p": 1, "the rest": 5}, "shares_of_the_lowest_empty_state_percent": {"Mn 3d": 65, "O 2p": 20, "P 3p": 3, "the rest": 12}, "other_spins_edge_below_the_valence_band_top_eV": 1.01, "other_spins_edge_above_the_conduction_band_bottom_eV": 2.51, "top_and_bottom_have_opposite_spins": false}, "structure": {"cell": {"a": 12.282, "b": 8.573, "c": 8.877, "beta": 107.04}, "sites": [["Rb", "4c", 0.2366, 0, 0.2634], ["Mn", "2a", 0, 0.3347, 0], ["Mn", "2b", 0, 0.8438, 0.5], ["H", "2a", 0, 0.7545, 0], ["H", "2b", 0, 0.2625, 0.5], ["P", "4c", 0.0303, 0.6215, 0.2291], ["P", "4c", 0.073, 0.1273, 0.7344], ["P", "4c", 0.235, 0.4368, 0.2885], ["O", "4c", 0.0071, 0.9968, 0.3459], ["O", "4c", 0.0308, 0.6808, 0.657], ["O", "4c", 0.0409, 0.492, 0.8705], ["O", "4c", 0.0495, 0.1718, 0.8862], ["O", "4c", 0.0641, 0.7478, 0.1311], ["O", "4c", 0.0751, 0.2613, 0.6228], ["O", "4c", 0.1474, 0.5488, 0.3403], ["O", "4c", 0.1703, 0.3266, 0.1647], ["O", "4c", 0.1872, 0.8713, 0.5636], ["O", "4c", 0.1998, 0.0565, 0.7935]], "relaxed_in": "r²SCAN+U (U = 1.7 eV on Mn)", "starting_structure": "a calculated one from the Materials Project"}, "ground_state": {"method": "r²SCAN+U", "program": "our DFT code", "energy_above_hull_meV_per_atom": 0, "magnetic_order": "ferromagnetic", "kind_of_order_is_decided_in_this_method": false}, "notes_on_the_results": {"notes": ["What a shell has below the lowest energy that is counted, as in the 2s bands of N, O and F, is left out, so its count can be short. That limit may run through a band here, so the marks and centres of H 1s and P 3p may depend on it.", "The highest energy at which Rb 4p holds most of the states is −8.77 eV, and the next band begins 0.05 eV above that.", "The remaining notes are on the crystal's structure and ground state.", "The magnetic order is undecided, since the lowest states are too close to rank with confidence.", "The gap depends on the order: in r²SCAN+U and on the same k-points, another state, with opposed spins and no net moment, has a gap that is 0.08 eV wider.", "The electrons with a U may settle in several states, and this is the lowest that a search found in this cell."]}, "run_times": {"this_property": ["Our DFT code, r²SCAN+U single point with density of states (32 atoms, 48 k-points, 448-point k-mesh for the density of states, spin-polarised): 3.9 min on 16 vCPUs (AMD EPYC)."]}}